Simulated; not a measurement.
{"formula": "LaPd2As2", "space_group": "I4/mmm", "property": "relaxed structure and ground state", "method": {"name": "vdW-DF3-opt2", "program": "VASP 6.6.1", "in_general": "The crystal is relaxed with density functional theory in VASP, a plane-wave PAW code, using vdW-DF3-opt2, a nonlocal van der Waals functional, with spin. DFT starts from a learned potential's guess (PET-MAD or PET-OMat) where that lies near the starting structure, and from the starting structure too where the guess goes far. A few collinear magnetic orders are tried wherever a moment survives, and the relaxation keeps the starting symmetry unless such an order lowers it. All this is at 0 K, for perfectly ordered crystals, without zero-point energy, spin–orbit coupling or a Hubbard U. VASP gives the energies, forces and stresses, and our own optimiser moves the atoms and the cell, with the stress corrected for the finite cutoff."}, "values": {"volume_Å3_per_atom": 19.45, "density_g_per_cm3": 8.56, "formation_energy_eV_per_atom": -0.911, "band_gap_eV": 0.0, "magnetic_order": "none"}, "structure": {"cell": {"a": 4.324, "c": 10.402}, "sites": [["La", "2a", 0, 0, 0], ["Pd", "4d", 0, 0.5, 0.25], ["As", "4e", 0, 0, 0.3791]], "relaxed_in": "vdW-DF3-opt2", "starting_structure": "a calculated one from the Materials Project", "before_relaxation": {"space_group": "I4/mmm", "cell": {"a": 4.33, "c": 10.443}, "sites": [["La", "2a", 0, 0, 0], ["Pd", "4d", 0, 0.5, 0.25], ["As", "4e", 0, 0, 0.3796]]}}, "notes_on_the_results": {"notes": ["Relaxed LaPd₂As₂: space group I4/mmm, 5 atoms in the primitive cell, 19.45 Å³ per atom, 8.56 g/cm³", "Neighbours: La has 8 As at 3.31 Å and 8 Pd at 3.38 Å [2 more As at 3.94 Å]. Pd has 4 As at 2.55 Å, 4 Pd at 3.06 Å and 4 La at 3.38 Å [PdAs₄ tetrahedron, angles 106 to 116°]. As has 1 As at 2.51 Å, 4 Pd at 2.55 Å and 4 La at 3.31 Å.", "Formation energy: −0.911 eV per atom, from double hcp La (space group P6_3/mmc), fcc Pd (space group Fm-3m, ferromagnetic in vdW-DF3-opt2, unlike the real metal) and grey As (space group R-3m).", "Magnetism: no moments. No lower state came from starting with parallel spins.", "Band gap (vdW-DF3-opt2): none, so it is a metal. The density of states at the Fermi level, averaged over about 0.1 eV, is 0.32 per eV per atom."]}, "run_times": {"this_calculation": ["VASP, vdW-DF3-opt2 single point, 4 runs (5 atoms): from 30 s (75 k-points, spin-polarised, light settings) to 89 s (512 k-points) on 16 vCPUs, summing to 3.6 min.", "The learned potential PET-OMat, finite-difference Hessian to precondition DFT's relaxation (5 atoms): 11 s on 4 vCPUs (AMD EPYC).", "VASP, vdW-DF3-opt2 relaxation (5 atoms, 200 k-points, 3 steps): 1.9 min on 16 vCPUs (AMD EPYC).", "VASP, vdW-DF3-opt2 single point with band energies (5 atoms, 512 k-points, bands at 128 k-points): 2.2 min on 16 vCPUs (AMD EPYC).", "Together these used 2.1 vCPU-hours."]}}